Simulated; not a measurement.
{"formula": "Ag2ZnSiO4", "space_group": "I-4", "property": "vacancy", "of": {"defect": "Zn vacancy", "charge": 0}, "method": {"name": "r²SCAN supercell, relaxed in a fixed cell", "program": "dft", "known_error": "In 25 pure metals the vacancy's energy was 0.3 eV from the measured one on average and up to 1.1 eV off, and five vacancies other than O's in compounds with a gap were 0.2 to 1.1 eV too low; no alloy or metallic compound was checked, and of magnetic compounds only two oxides, whose O vacancies were 0.3 and 0.9 eV too high."}, "notes": ["It is in a supercell of 64 atoms that repeats every 10.0 Å.", "In the compound the chemical potential of Zn is at most its element's, and wherever it is lower, the vacancy costs less by as much.", "Only the neutral defect was calculated, though in a crystal with a gap a charged one may cost less.", "The remaining notes are on the crystal's structure and ground state.", "r²SCAN puts Cu's and Ag's filled d levels too high, so such a compound's gap is typically 0.8 to 1.5 eV too narrow, and can close."], "caution": "Some of these results are doubtful; see the notes after them.", "structure": {"cell": {"a": 4.996, "c": 8.272}, "sites": [["Ag", "2a", 0, 0, 0], ["Ag", "2c", 0, 0.5, 0.25], ["Zn", "2b", 0, 0, 0.5], ["Si", "2d", 0, 0.5, 0.75], ["O", "8g", 0.1519, 0.2773, 0.6376]], "relaxed_in": "r²SCAN", "starting_structure": "a calculated one from the Alexandria database"}, "values": {"formation_energy_with_its_atom_put_in_its_element_eV": 5.22, "the_same_with_no_atom_moved_eV": 6.45, "element_as": "hcp Zn (space group P6_3/mmc)", "change_of_net_moment_muB": 2.0}, "ground_state": {"method": "r²SCAN", "program": "dft", "energy_above_hull_meV_per_atom": 14, "magnetic_order": "none"}, "notes_on_the_results": {"notes": ["Relaxing moves the nearest atoms: 4 O by 0.02 Å outwards. The distances that shorten by 0.4 Å or more, to under 3.6 Å, are 4 Ag–O from 3.48 to 2.57 Å, 4 Ag–Si from 4.14 to 3.54 Å and 4 Ag–O from 3.66 to 3.10 Å. Further out, 4 Ag move by 0.8 Å.", "The crystal's gap in r²SCAN is 0.89 eV, and the vacancy leaves 2.0 empty states in it, about 0.3 eV above the valence band. Its filled levels lie up to about 0.1 eV above the valence band.", "Many real oxides, nitrides and halides trap a hole on one or two anions beside a cation's vacancy, and a functional without exact exchange tends to spread it. So such a vacancy's empty levels may lie much deeper in the gap, and nothing here shows that it is a shallow acceptor.", "A learned potential (PET-OMat) gave DFT its first guess, and found no other low minimum by pushing the atoms around this vacancy. From the undistorted crystal, DFT reached the same energy. Two further starting structures for DFT had a new bond between two of the vacancy's anions. Those gave no clearly lower form. Also relaxed: the same site from a starting structure with bonded anions, 2.43 eV higher (its largest move is O's 1.97 Å and its shortest new contact is O–O at 1.50 Å)."]}, "run_times": {"this_property": ["The learned potential PET-OMat, relaxations of a supercell with a vacancy (63 atoms, 1 defect position): 45 s on 16 vCPUs (AMD EPYC).", "r²SCAN relaxation in a fixed cell, 8 runs (16 k-points): from 30 s (64 atoms, 6 steps) to 6.0 min (63 atoms, spin-polarised, 10 steps) on 16 vCPUs (Intel Xeon), summing to 17 min.", "r²SCAN single point, 14 runs (63 atoms, spin-polarised): from 25 s to 2.3 min (both of those: 16 k-points) on 16 vCPUs, summing to 15 min.", "r²SCAN single point, 2 runs (8 atoms): 9 s (128 k-points) and 22 s (8×8×8 k-mesh) on 4 vCPUs (Intel Xeon).", "Together these used 8.7 vCPU-hours.", "Its runs, timed or not, include those on the perfect crystal, but not any shared ones behind its element's energy."]}}